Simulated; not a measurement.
{"formula": "NaTlSr2Br6", "space_group": "R3", "property": "spin–orbit splittings at the band edges", "method": {"name": "r²SCAN with spin–orbit coupling", "program": "dft", "known_error": "In our tests on 11 semiconductors with no atom heavier than tellurium, r²SCAN's split-off energies were typically 5% under the measured ones (in Carrier and Wei, arXiv:cond-mat/0403409), while its gaps are usually too narrow, and its spin splittings have had only one test against measurement (Sakano et al., arXiv:1205.3005)."}, "notes": ["The bands, and so the gap, were made self-consistent with spin–orbit coupling, with no atom moved.", "Coordinates of k are in the reciprocal axes of the conventional cell.", "The remaining notes are on the crystal's structure and ground state.", "Without spin–orbit coupling, the gap in r²SCAN+rVV10 of a halide of Tl or Pb is typically about 10% too narrow.", "With spin–orbit coupling a gap in r²SCAN+rVV10 is usually too narrow, so it needn't be nearer the real one than the gap without."], "structure": {"cell": {"a": 7.783, "c": 20.471}, "sites": [["Na", "3a", 0, 0, 0], ["Tl", "3a", 0, 0, 0.4863], ["Sr", "3a", 0, 0, 0.2001], ["Sr", "3a", 0, 0, 0.691], ["Br", "9b", 0.0164, 0.3529, 0.2681], ["Br", "9b", 0.0657, 0.7061, 0.7657]], "relaxed_in": "r²SCAN+rVV10", "starting_structure": "a calculated one from the Alexandria database"}, "values": {"r²SCAN_gap_without_the_coupling_eV": 4.41, "r²SCAN_gap_with_the_coupling_eV": 4.14, "valence_top_at": "near k = (0.17, −0.12, 1.42)", "conduction_bottom_at": "near k = (0, 0.04, 1.46)", "valence_spin_splitting_meV": 25, "valence_spin_splitting_coefficient_α_eV_Å": 0.11, "conduction_spin_splitting_meV": 20, "conduction_spin_splitting_coefficient_α_eV_Å": 0.26}, "ground_state": {"method": "r²SCAN+rVV10", "program": "dft", "energy_above_hull_meV_per_atom": 68, "magnetic_order": "none"}, "notes_on_the_results": {"notes": ["Without the coupling, the conduction edge at the zone-boundary point k = (0, 0, 1.5) has three levels within 1.28 eV. With it, the second pair of levels there lies 1.20 eV higher than the first, and the third 1.67 eV higher. The closest fit to one threefold level has a split-off energy of 798 meV. That doesn't count as a value, since levels so far apart may be unrelated, and fit by chance.", "Without the coupling, the valence edge isn't a threefold level that lies clear of the other bands, so it gets no split-off energy.", "Spins at the valence edge: the band's two branches lie 25 meV apart. The edge lies 0.142 Å⁻¹ from the zone-boundary point k = (0, 0, 1.5), where time reversal makes them meet, and 12 meV higher than the band there. Near that point they part by 2αk, with a linear coefficient α of 0.11 eV Å across [0 0 1] and next to nothing along it. The spins point towards the point or away from it, in a radial pattern. Their component along any one axis makes up at most 49% of their squared length, with each direction of k weighted by its splitting squared. Rashba's pattern makes up 1% of the spins' squared length, with the same weights.", "Spins at the conduction edge: the band's two branches lie 20 meV apart. The edge lies 0.041 Å⁻¹ from the zone-boundary point k = (0, 0, 1.5), where time reversal makes them meet, and 5.1 meV lower than the band there. Near that point they part by 2αk, with a linear coefficient α of 0.26 eV Å across [0 0 1] and 0.05 along it. The spins circle round the point at right angles to k, in Rashba's pattern. Their component along any one axis makes up at most 49% of their squared length, with each direction of k weighted by its splitting squared. Rashba's pattern makes up 88% of the spins' squared length, with the same weights."]}, "run_times": {"this_property": ["r²SCAN single point, 2 runs (10 atoms): 13 s (3×3×3 k-mesh) and 18 s (5×5×5 k-mesh) on 4 vCPUs (Intel Xeon).", "r²SCAN single point with band energies, 2 runs (10 atoms, 3×3×3 k-mesh): 16 s (bands at 4 k-points) and 27 s (bands at 53 k-points) on 4 vCPUs (Intel Xeon).", "r²SCAN+SOC single point with band energies (10 atoms, 3×3×3 k-mesh, with a search for the band edges over many further k-points): 19 s on 16 vCPUs (AMD EPYC).", "Together these used 10 vCPU-minutes."]}}